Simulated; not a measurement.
{"formula": "Y4IrSi3", "space_group": "Pmm2", "property": "plasma frequency and Fermi velocity", "method": {"name": "r²SCAN", "program": "The DFT code and BoltzTraP2 26.3.1", "known_error": "In our tests on 28 metals, its plasma frequencies missed the measured ones by 13% in the median and were mostly too high, most of all in the magnets Fe and FeSn, at 1.7 and 2.6 times the measured."}, "notes": ["BoltzTraP2 interpolated the bands from 504 irreducible k-points. The sums over the Fermi surface are at 300 K, without spin–orbit coupling. The plasma frequency is Drude's, unscreened. All electrons are taken to have one mean free path λ, which isn't calculated. Correlations that make electrons heavier are left out.", "These are the figures of the magnetic order that is given, and can change much with that order."], "caution": "The crystal's structure or ground state is in some doubt; see the notes after the results.", "values": {"plasma_frequency_eV": 2.69, "rms_fermi_velocity_1e5_m_per_s": 3.17, "resistivity_times_mean_free_path_1e-16_ohm_m2": 23.6, "lowest_plasma_frequency_eV": 1.78, "highest_plasma_frequency_eV": 3.72, "resistivity_times_mean_free_path_along_best_axis_1e-16_ohm_m2": 13.2, "resistivity_times_mean_free_path_along_worst_axis_1e-16_ohm_m2": 51.3, "spin_polarisation_of_current_percent": 13}, "structure": {"cell": {"a": 3.844, "b": 4.257, "c": 10.714}, "sites": [["Y", "1a", 0, 0, 0], ["Y", "1b", 0, 0.5, 0.4989], ["Y", "1c", 0.5, 0, 0.714], ["Y", "1d", 0.5, 0.5, 0.2189], ["Ir", "1a", 0, 0, 0.2824], ["Si", "1b", 0, 0.5, 0.7822], ["Si", "1c", 0.5, 0, 0.4262], ["Si", "1d", 0.5, 0.5, 0.925]], "relaxed_in": "r²SCAN", "starting_structure": "a calculated one from the Alexandria database"}, "ground_state": {"method": "r²SCAN", "program": "dft", "energy_above_hull_meV_per_atom": 43, "magnetic_order": "ferromagnetic", "kind_of_order_is_decided_in_this_method": false}, "notes_on_the_results": {"notes": ["The plasma frequency is 3.72 eV along a, 2.18 along b and 1.78 along c, with a root mean square of 2.69.", "The resistivity times λ is 13.2 × 10⁻¹⁶ Ω m² along a, 31.5 along b and 51.3 along c, with a harmonic mean of 23.6.", "The mean plasma frequency is 2.02 eV for the majority spin and 1.78 eV for the minority spin, which add in squares. In these sums the two spins have 0.34 and 0.27 states per eV and atom, with root-mean-square velocities of 3.19 and 3.14 × 10⁵ m/s. With one relaxation time, the current's spin polarisation is 13%, in favour of the majority spin.", "The remaining notes are on the crystal's structure and ground state.", "The magnetic order is undecided, since the lowest states are too close to rank with confidence. DFT often gives a metal weak moments that the real one lacks, so this one's may not be real."]}, "run_times": {"this_property": ["r²SCAN single point with band energies, 5 runs (8 atoms, 528 k-points, spin-polarised): from 32 s (bands at 320 k-points) to 44 s (bands at 504 k-points) on 16 vCPUs (AMD EPYC), summing to 3.1 min.", "BoltzTraP2, band interpolation and Boltzmann transport, 3 runs (8 atoms, 10 bands): from 4 s (90 irreducible k-points) to 7 s (504 irreducible k-points) on 4 vCPUs (AMD EPYC), summing to 15 s.", "Together these used 51 vCPU-minutes."]}}